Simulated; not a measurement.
{"formula": "SrAg2In2", "space_group": "C2/m", "property": "optical response and colour of a metal", "method": {"name": "r²SCAN", "program": "dft", "known_error": "In our tests on 21 metals, its reflectance near 633 nm missed the measured one by 4 percentage points in the median, but by 19 to 28 in copper, TiN and AuAl₂, and in an earlier test by 38 in VN."}, "notes": ["The spectrum is that of independent particles, without local fields or spin–orbit coupling. The free electrons' damping isn't calculated, but taken as 0.1 eV. The transitions between bands are smeared by 0.1 eV, and their lifetimes, which would smooth peaks and dips, are left out.", "A reflectance is a flat surface's at normal incidence, and the colour is that of its mirror reflection in daylight. They and ε are means over polarisations. The film is free-standing and has that mean ε, and the sunlight is AM1.5G. The sphere is far smaller than the wavelength, and a value for a range is a mean over photon energy.", "r²SCAN puts the filled d bands of Ag too high, so any transitions from them begin too low, in a true metal by some tenths of an eV.", "The lowest plasmon is taken as the first energy at which ε₁ rises through zero with an ε₂ under 2, or under 5 if that zero is sharp. The strongest peak of energy loss can lie far higher. Over 8 eV ε₁ often grazes zero, so the plasmon can be many eV wide, and another zero could have counted. Its energy hasn't been tested against measurement."], "caution": "The crystal's structure or ground state is in some doubt; see the notes after the results.", "structure": {"cell": {"a": 6.948, "b": 7.108, "c": 6.138, "beta": 121.43}, "sites": [["Sr", "2a", 0, 0, 0], ["Ag", "4h", 0, 0.209, 0.5], ["In", "4i", 0.3967, 0, 0.728]], "relaxed_in": "r²SCAN", "starting_structure": "a calculated one from the Alexandria database"}, "values": {"unscreened_plasma_energy_of_free_electrons_eV": 4.94, "least_unscreened_plasma_energy_over_polarisations_eV": 4.62, "polarisation_of_plasmon_and_onset": "in the direction in which the crystal conducts best", "lowest_plasmon_eV": 9.85, "interband_onset_eV": null, "reflectance_percent": {"450 nm": 59, "550 nm": 66, "633 nm": 73, "650 nm": 74}, "permittivity_at_633_nm": {"ε1": -14, "ε2": 13}, "interband_ε2": {"0.5 eV": 52, "0.75 eV": 32, "1 eV": 28, "1.25 eV": 30, "1.5 eV": 29, "2 eV": 12, "3 eV": 8.0, "5 eV": 4.4}, "plasmonic_quality_−ε1/ε2_at_633_nm": 1.0, "colour_CIELAB": {"L*": 85, "a*": 2, "b*": 7, "C*": 7}, "sunlight_absorbed_by_an_opaque_piece_percent": 32, "daylight_through_a_10_nm_film_percent": 33, "width_of_hyperbolic_range_eV": 0.0, "absorption_of_a_small_sphere_in_water_um2_per_um3": {"400 to 700 nm": 25, "700 to 1350 nm": 4.0}, "mean_interband_ε2_from_800_to_2500_nm": 32}, "ground_state": {"method": "r²SCAN", "program": "dft", "energy_above_hull_meV_per_atom": 47, "magnetic_order": "none"}, "notes_on_the_results": {"notes": ["The free electrons' plasma energy is 4.94 eV (5.4 nearly perpendicular to the ab plane, 4.7 along b and 4.6 at 8° from a). The plasmon is given for light polarised in the direction in which the crystal conducts best. With the transitions between bands, the lowest plasmon lies at 9.85 eV, where that polarisation's ε₁ rises through zero and ε₂, with the free electrons' part, is 1.1.", "For light polarised in the direction in which the crystal conducts best, the ε₂ of the transitions between bands is already over 1 at 0.3 eV, the lowest energy that is looked at, so no onset is given. A clear window, in which it stays under 1 just above the plasmon, is looked for only where the plasmon lies under 5 eV.", "At 633 nm, by axis, ε is −16 + 9.7i at 8° from c, −13 + 17i along b and −13 + 14i nearly perpendicular to the bc plane. Depending on the polarisation, the reflectance runs from 69 to 81%, a contrast of 12 points.", "The absorption of a small sphere of it in water has no strong, clear peak between 0.5 and 5 eV, but rises to 102 μm² per μm³ by 5 eV. The sphere's plasmon needs ε₁ near −3.5 and a small ε₂.", "From 0.88 eV to 1.52 eV, ε₁ is negative for one polarisation and positive for another. But to count as hyperbolic it has to be larger in size than ε₂ in both, and no such range is 0.05 eV wide. Within that stretch it comes nearest at 1.00 eV, where ε is −39 + 36i nearly perpendicular to the ab plane and 7.2 + 32i at 8° from a.", "The remaining notes are on the crystal's structure and ground state.", "Another structure of this formula, one built by analogy with a form of SrAu₂In₂, in space group Pnma, lies 21 meV per atom below the crystal."]}, "run_times": {"this_property": ["r²SCAN single point with independent-particle optics (5 atoms, 504 k-points, 252-point k-mesh for the optics, 81 bands, k·p interpolation between the k-points): 2.3 min on 4 vCPUs (Intel Xeon)."]}}